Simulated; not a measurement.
{"formula": "Cs2KDyCl6", "space_group": "Fm-3m", "property": "refractive index and optical absorption", "method": {"name": "r²SCAN+rVV10 by independent particles, moved to HSE06's gap, without excitons, local fields, phonons or spin–orbit coupling", "program": "our DFT code", "known_error": "We have no test with 4f electrons held in the core, and in our tests on 54 other crystals with direct gaps over 1.2 eV, it missed the refractive index measured below the gap by 3% on average."}, "notes": ["The 4f electrons of Dy are held in the core, so every transition from or to them is missing, and the real crystal can absorb light below these onsets.", "The onsets rest on HSE06's gap, which is too narrow in such halides, and leave out excitons, which lower a real edge and so take back part of that error. In our tests on five, that gap lay from 1.5 eV under the measured edge of absorption to 0.3 above it.", "The remaining notes are on the crystal's structure and ground state.", "Dy is calculated as trivalent, with its 4f electrons held in the core, so their moment and levels are left out. Its PAW file is pslibrary's, regenerated with an added f projector that was set by agreement with VASP.", "The gap in r²SCAN+rVV10 is usually too narrow, but the 4f levels that are left out, above all Pr's and Tb's, can really lie inside a wide gap, and make the real one narrower still."], "structure": {"cell": {"a": 11.067}, "sites": [["Cs", "8c", 0.25, 0.25, 0.25], ["K", "4a", 0, 0, 0], ["Dy", "4b", 0.5, 0.5, 0.5], ["Cl", "24e", 0.2641, 0, 0]], "relaxed_in": "r²SCAN+rVV10", "starting_structure": "a calculated one from the Materials Project"}, "values": {"refractive_index_at_long_wavelengths": 1.63, "electronic_permittivity": 2.67, "refractive_index_at_589_nm": 1.66, "abbe_number": 45, "onset_of_direct_absorption_at_1_per_μm_eV": 6.79, "onset_above_band_gap_eV": 0.17, "onset_of_direct_absorption_at_10_per_μm_eV": 6.92, "direct_absorption_at_589_nm_per_μm": 0, "efficiency_of_an_ideal_solar_cell_0.5_μm_thick_by_direct_absorption_percent": 0.0}, "ground_state": {"method": "r²SCAN+rVV10", "program": "our DFT code", "energy_above_hull_meV_per_atom": 10, "magnetic_order_without_4f_moments": "none"}, "notes_on_the_results": {"notes": ["Every transition is moved up by 0.77 eV, which makes the least direct gap 6.62 eV, as in HSE06. That is also its band gap.", "The transition across r²SCAN+rVV10's least direct gap, at Γ, is forbidden or nearly so: its Kane energy 2|p|²/m is under 0.01 eV. The first transition at that point whose mean Kane energy is 1 eV or more lies 0.19 eV higher.", "Up to 14 eV, the mean ε₂, smoothed by 0.1 eV, has 6 peaks, of which the lowest in energy and the most prominent are 4.4 at 7.3 eV, 3.2 at 9.0 eV, 4.1 at 9.8 eV and 4.5 at 10.6 eV.", "The remaining notes are on the crystal's structure and ground state.", "Another structure of this formula, one from Alexandria in space group P2_1/c, lies 9 meV per atom below the crystal."]}, "run_times": {"this_property": ["Our DFT code, HSE06 single point with band energies (10 atoms, 16 k-points, bands at 2 k-points): 22 s on 16 vCPUs (Intel Xeon).", "Our DFT code, r²SCAN+rVV10 single point with independent-particle optics (10 atoms, 4×4×4 k-mesh, 109 bands, k·p interpolation between the k-points): 38 s on 4 vCPUs (Intel Xeon).", "Our DFT code, r²SCAN+rVV10 single point with independent-particle optics (10 atoms, 4×4×4 k-mesh, 1 k-point for the optics, 41 empty bands): 30 s on 4 vCPUs (Intel Xeon).", "Together these used 10 vCPU-minutes."]}}